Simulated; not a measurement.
{"formula": "Ba3W2O9", "space_group": "R-3c", "property": "lattice thermal conductivity", "of": {"temperature_K": 300}, "method": {"name": "the phonons' Boltzmann equation with three-phonon, four-phonon and isotope scattering, and wave-like tunnelling between branches, on forces from r²SCAN", "program": "The DFT code, phono3py 4.13 and FourPhonon 1.3, with our own scripts for the force constants", "known_error": "In our test of r²SCAN near 300 K on 44 crystals that are bonded in three dimensions, it lay typically 13% above single crystals' measured values and 50% above polycrystals', and one in ten was off by a factor of 2."}, "notes": ["The conductivity is a mean over directions, for the perfect lattice as it is at 0 K, whether or not that survives to this temperature.", "The force constants were fitted to the forces in 50 randomly displaced supercells, with Born charges found by perturbation theory with r²SCAN.", "The strongest bonds set the cubic forces' share, which says little of a loosely held atom.", "The carriers' medians are weighted by the heat that each mode carries, and that of the free path needn't be the product of the other two. These medians follow whichever modes still carry the heat, so more scattering can raise them.", "Branches are counted from the lowest at each wavevector.", "The phonons' mesh has 225 wavevectors, and a listed mode's share of the heat is that of all its equivalent wavevectors together. The modes nearest Γ also stand for the longer waves that the mesh misses, so their shares, and those of the lowest frequencies, depend on the mesh.", "Tunnelling between branches is in the conductivity, and is left out of the shares of the heat and of the medians. Tunnelling isn't calculated again for any figure in grains, with one isotope or without four-phonon scattering.", "The grains' walls are taken to scatter every phonon.", "Wavevectors q are in the reciprocal axes of the conventional cell.", "The values leave out spin–orbit coupling.", "The remaining notes are on the crystal's structure and ground state.", "In a wide-gap oxide of Ti, V, Nb, Ta, Mo or W, the gap in r²SCAN is typically 0 to 15% below the measured edge of absorption, by our tests."], "structure": {"cell": {"a": 10.159, "c": 13.996}, "sites": [["Ba", "18e", 0.3291, 0, 0.25], ["W", "12c", 0, 0, 0.145], ["O", "18e", 0.8549, 0, 0.25], ["O", "36f", -0.0014, 0.1604, 0.0896]], "relaxed_in": "r²SCAN", "starting_structure": "a measured one from the Crystallography Open Database"}, "values": {"conductivity_W_per_m_K": 1.5, "conductivity_by_axis_W_per_m_K": {"a": 1.4, "b": 1.4, "c": 1.7}, "isotopically_pure_conductivity_W_per_m_K": 1.5, "conductivity_in_100_nm_grains_W_per_m_K": 1.3, "lattice_thermal_diffusivity_mm2_per_s": 0.68, "isochoric_heat_capacity_MJ_per_m3_K": 2.2, "heat_carriers": {"median_free_path_nm": 7.3, "median_speed_km_per_s": 2.2, "median_lifetime_ps": 3.4, "percent_of_heat_capacity_that_carries_half_the_heat": 1.4}, "frequency_below_which_heat_is_carried_cm-1": {"50%": 40, "90%": 232}, "percent_of_heat_by_frequency_cm-1": {"0 to 50": 57, "50 to 100": 18, "100 to 150": 11, "150 to 200": 4, "200 to 250": 2, "250 to 300": 1, "300 to 350": 3, "350 to 400": 1, "over 400": 5}, "percent_of_heat_by_branch": {"1": 17, "2": 23, "3": 18, "4": 1, "5": 2, "6": 2, "7 to 84": 37}, "modes_that_carry_the_most_heat": [{"branch": 3, "at": "q = (1/5, 0, 0)", "equivalent_wavevectors": 6, "frequency_cm-1": 34, "speed_km_per_s": 4.4, "lifetime_ps": 13, "percent_of_heat": 9.6}, {"branch": 2, "at": "q = (1/5, 0, 0)", "equivalent_wavevectors": 6, "frequency_cm-1": 19, "speed_km_per_s": 2.5, "lifetime_ps": 31, "percent_of_heat": 7.5}, {"branch": 2, "at": "q = (1/5, 0, 1/3)", "equivalent_wavevectors": 6, "frequency_cm-1": 28, "speed_km_per_s": 2.3, "lifetime_ps": 11, "percent_of_heat": 2.2}, {"branch": 2, "at": "q = (0, 1/5, 1/3)", "equivalent_wavevectors": 6, "frequency_cm-1": 28, "speed_km_per_s": 2.4, "lifetime_ps": 11, "percent_of_heat": 2.1}, {"branch": 3, "at": "q = (0, 1/5, 1/3)", "equivalent_wavevectors": 6, "frequency_cm-1": 39, "speed_km_per_s": 3.3, "lifetime_ps": 5.1, "percent_of_heat": 2.0}, {"branch": 1, "at": "q = (1/5, 0, 1/3)", "equivalent_wavevectors": 6, "frequency_cm-1": 22, "speed_km_per_s": 2.2, "lifetime_ps": 11, "percent_of_heat": 1.9}, {"branch": 3, "at": "q = (0, 0, 1/3)", "equivalent_wavevectors": 2, "frequency_cm-1": 32, "speed_km_per_s": 3.7, "lifetime_ps": 8.1, "percent_of_heat": 1.8}, {"branch": 1, "at": "q = (0, 1/5, 1/3)", "equivalent_wavevectors": 6, "frequency_cm-1": 21, "speed_km_per_s": 2.2, "lifetime_ps": 8.4, "percent_of_heat": 1.6}], "heat_capacity_weighted_anharmonic_linewidth_percent_of_frequency": 3.7, "cubic_forces_at_classical_thermal_displacements_percent_of_harmonic": 15, "four_phonon_percent_of_heat_carrying_phonons_scattering": 12, "tunnelling_percent_of_conductivity": 23}, "ground_state": {"method": "r²SCAN", "program": "dft", "energy_above_hull_meV_per_atom": 0, "magnetic_order": "none"}, "notes_on_the_results": {"notes": ["The conductivity would be 12% higher without four-phonon scattering, and 1% lower in the relaxation-time approximation.", "Our own correction for the longest sound waves, which phono3py's mesh samples poorly, gives 10% of the conductivity.", "A separate calculation of its harmonic spectrum, by frozen waves, found no imaginary mode at its own wavevectors."]}, "run_times": {"this_property": ["Drawing of randomly displaced supercells: 2 s on 4 vCPUs (AMD EPYC).", "r²SCAN single point, 54 runs: from 23 s (84 atoms, 4 k-points) to 1.9 min (140 atoms, 4 k-points) on 16 vCPUs, summing to 47 min.", "r²SCAN DFPT permittivity and Born charges with their ground state (28 atoms, 3×3×3 k-mesh, 4×4×4 k-mesh for the field's response in a reduced basis): 2.9 min on 16 vCPUs (Intel Xeon).", "phono3py and FourPhonon, phonon Boltzmann transport with three-phonon scattering and randomly sampled four-phonon processes, after a fit of force constants to given forces (28 atoms, 225 three-phonon q-points): 2.3 min on 16 vCPUs (AMD EPYC).", "Together these used 14 vCPU-hours."]}}